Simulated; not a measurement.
{"material": "amorphous Al₄₈Ta₂₈Si₂₄ oxide", "family": "silicate, aluminate and oxynitride glasses", "design": {"Al": 48, "Mg": 0, "Sr": 0, "La": 0, "Y": 0, "Sc": 0, "Ta": 28, "Ti": 0, "nitrogen": 0}, "nominal_atomic_percent": {"Al": 16.55, "Ta": 9.65, "Si": 8.28, "O": 65.52}, "method": "A learned potential (a NEP fitted to r²SCAN) cooled 16 melts of about 399 atoms from 3412 K at 7 K/ps in LAMMPS. Anions were kept from pairing in the melts, and any percentage of N in the name is of the anions. The densities and neighbours are the potential's, at 300 K, over the 16 that stayed amorphous. The mean coordination counts the anions around a cation, which lie within 2.4 Å of Al, 2.1 Å of Si and 2.6 Å of Ta. The neighbours are counted in the same way. The rest are means over small cells, which the potential quenched faster. r²SCAN in the DFT code relaxed the atoms without spin, in a cell whose volume the potential had set, and HSE06 was run on the result. A gap lies between a cell's highest filled and lowest empty levels at Γ, so tail and defect states count. The formation energy is from the elements' crystals and O₂ and N₂ molecules, with no correction. The quench is many orders of magnitude faster than any real melt's, and the glass has no hydrogen or pores, so a deposited film may be denser or lighter. This composition may crystallise or unmix when it is really melted.", "check_against_measurements": {"summary": "This method's density was compared with 56 measurements on bulk silicate, aluminate and oxynitride glasses, of which 23 were new after the potential's last refit. It was 4% low on average and 11% low at worst, in the only glass with Ta, and a change between two glasses was off by 3.7% (root mean square). Only one glass had Ti, and every one with nitrogen also had Mg, Sr, Sc, Y or La. The number density is the same quantity over the known mean mass, so it has the same errors. No deposited film was compared, and nor was any gap, formation energy or coordination number.", "properties": {"density": {"bar": "met", "least_change_taken_as_resolved": "8%"}, "number density": {"bar": "met", "least_change_taken_as_resolved": "8%"}}}, "density_g_per_cm3": {"mean": 4.102, "standard_error": 0.02}, "atoms_per_nm3": {"mean": 71.098, "standard_error": 0.34}, "mean_coordination": {"mean": 4.518, "standard_error": 0.012}, "formation_energy_ev_per_atom": {"mean": -3.001, "standard_error": 0.005}, "r2scan_gap_ev": {"mean": 3.702, "standard_error": 0.082}, "hse06_gap_ev": {"mean": 4.873, "standard_error": 0.086}, "each_glass_density_g_per_cm3": [4.212, 4.171, 4.186, 4.027, 4.082, 4.17, 4.177, 4.103, 4.036, 4.115, 4.156, 4.155, 4.081, 4.058, 3.932, 3.97], "neighbours": {"Al": {"O": {"number": 4.301, "distance_angstrom": 1.805}}, "Si": {"O": {"number": 4.009, "distance_angstrom": 1.631}}, "Ta": {"O": {"number": 5.325, "distance_angstrom": 1.979}}}, "small_cells": {"asked": 6, "relaxed": 6, "with_hse06": 6, "whose_relaxation_ended_early": 0, "with_crystalline_order": 0}, "run_times": ["a learned potential's quench at 7 K/ps in LAMMPS, 4 melts to a run, 4 runs (397 to 403 atoms): 3,357 to 3,594 s each on 4 vCPUs (AMD EPYC).", "a learned potential's quench of 6 small cells in LAMMPS (78 atoms): 270 s on 4 vCPUs (AMD EPYC).", "r²SCAN relaxation, 6 runs (78 to 84 atoms): 20 to 110 s each on 16 vCPUs (AMD EPYC).", "r²SCAN single point, 6 runs (78 to 84 atoms): 7 to 10 s each on 16 vCPUs (AMD EPYC).", "HSE06 single point, 6 runs (78 to 84 atoms): 13 to 26 s each on 16 vCPUs (AMD EPYC)."]}